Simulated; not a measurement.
{"formula": "CuMn5Te8", "space_group": "F-43m", "property": "plasma frequency and Fermi velocity", "method": {"name": "r²SCAN+rVV10", "program": "The DFT code and BoltzTraP2 26.3.1", "known_error": "In our tests on 28 metals, its plasma frequencies missed the measured ones by 13% in the median and were mostly too high, most of all in the magnets Fe and FeSn, at 1.7 and 2.6 times the measured."}, "notes": ["BoltzTraP2 interpolated the bands from 145 irreducible k-points. The sums over the Fermi surface are at 300 K, without spin–orbit coupling. The plasma frequency is Drude's, unscreened. All electrons are taken to have one mean free path λ, which isn't calculated. Correlations that make electrons heavier are left out.", "These are the figures of the magnetic order that is given, and can change much with that order.", "The remaining notes are on the crystal's structure and ground state.", "r²SCAN+rVV10 can give a metal moments that are too large, or that the real one lacks, and can choose the wrong order.", "r²SCAN's large moments on Mn made several metals' volumes over 5% too large in our tests."], "caution": "The crystal's structure or ground state is in some doubt; see the notes after the results.", "structure": {"cell": {"a": 11.418}, "sites": [["Cu", "4a", 0, 0, 0], ["Mn", "4c", 0.25, 0.25, 0.25], ["Mn", "16e", 0.628, 0.628, 0.628], ["Te", "16e", 0.3836, 0.3836, 0.3836], ["Te", "16e", 0.8703, 0.8703, 0.8703]], "relaxed_in": "r²SCAN+rVV10", "starting_structure": "a calculated one from the Alexandria database"}, "values": {"plasma_frequency_eV": 2.8, "rms_fermi_velocity_1e5_m_per_s": 4.62, "resistivity_times_mean_free_path_1e-16_ohm_m2": 30.5, "spin_polarisation_of_current_percent": 100}, "ground_state": {"method": "r²SCAN+rVV10", "program": "dft", "energy_above_hull_meV_per_atom": 27, "magnetic_order": "ferromagnetic"}, "notes_on_the_results": {"notes": ["The mean plasma frequency is 2.80 eV for the majority spin and 0.00 eV for the minority spin, which add in squares. In these sums the two spins have 0.38 and 0.00 states per eV and atom. With one relaxation time, the current's spin polarisation is 100%, in favour of the majority spin.", "The remaining notes are on the crystal's structure and ground state.", "The Mn ions lie on a symmetry axis and, by a rough count from the net moment, may have their d level partly filled, and no run started from a Jahn–Teller distortion that alternates from ion to ion. So r²SCAN+rVV10 could have missed a gap that needs such a distortion, or an order of the orbitals or charges."]}, "run_times": {"this_property": ["r²SCAN+rVV10 single point with band energies, 7 runs (14 atoms, 6×6×6 k-mesh, spin-polarised): from 19 s (bands at 16 k-points) to 1.9 min (bands at 320 k-points) on 16 vCPUs (AMD EPYC), summing to 8.1 min.", "BoltzTraP2, band interpolation and Boltzmann transport, 4 runs (14 atoms, 13 bands): from 5 s (16 irreducible k-points) to 6 s (145 irreducible k-points) on 4 vCPUs (Intel Xeon), summing to 23 s.", "Together these used 2.2 vCPU-hours."]}}